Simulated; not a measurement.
{"formula": "Sc5Ag4In", "space_group": "P4/mmm", "property": "surface energy and work function", "of": {"face": "(0 0 1)", "terminations": ["Sc, with Ag at 1.68 Å, Sc at 3.39 Å, Ag at 5.12 Å, Sc at 6.80 Å and Ag at 8.49 Å beneath it as cut", "In, with Sc at 1.92 Å beneath it as cut"]}, "method": {"name": "r²SCAN on a slab", "program": "dft", "known_error": "In our r²SCAN tests, work functions were 0.2 eV too low on average and up to 0.7 (37 faces of 16 crystals), and five elements' mean surface energies within 21% of measurement; compounds' are untested."}, "notes": ["The surface stress is rough: in our test on one face of a metal, it went from 0.8 to 1.9 N/m with the mesh and the thickness.", "The cut breaks 34.1 Sc–In (3.09 Å) bonds per nm², for the two new faces together.", "The slab's two sides differ, so its energy and stress are their means, and any pair of numbers is in the order of the terminations.", "The slab is bare and stoichiometric. A learned potential (PET-OMat) chose its cut and starting positions, from which r²SCAN relaxed it, with its middle held. A reconstruction may have been missed, and no other thickness was tried."], "values": {"mean_surface_energy_J_per_m2": 1.42, "work_function_eV": [3.35, 3.95], "mean_tensile_surface_stress_averaged_over_directions_N_per_m": 0.9, "outer_atoms_move_out_from_slab_middle_A": [{"Sc": -0.1}, {"In": -0.08}]}, "structure": {"cell": {"a": 3.423, "c": 17.44}, "sites": [["Sc", "1a", 0, 0, 0], ["Sc", "2g", 0, 0, 0.1956], ["Sc", "2g", 0, 0, 0.3901], ["Ag", "2h", 0.5, 0.5, 0.0967], ["Ag", "2h", 0.5, 0.5, 0.2939], ["In", "1d", 0.5, 0.5, 0.5]], "relaxed_in": "r²SCAN", "starting_structure": "a calculated one from the Alexandria database", "slab": {"atoms": 10, "thickness_A": 17.4, "surface_cell": {"a": 3.42, "b": 3.42, "gamma": 90.0}}}, "ground_state": {"method": "r²SCAN", "program": "dft", "energy_above_hull_meV_per_atom": 13, "magnetic_order": "none"}, "notes_on_the_results": {"notes": ["Another cut of this face gives 1.41 J/m², as the mean of its two sides."]}, "run_times": {"this_property": ["The learned potential PET-OMat, first guess at the structure, which DFT may not use (10 atoms): 8 s on 4 vCPUs (Intel Xeon).", "The learned potential PET-OMat, screening and relaxations of candidate slabs, 3 runs (at most 112 atoms): from 24 s (1 face) to 2.1 min (15 faces) on 16 vCPUs, summing to 3.0 min.", "r²SCAN relaxation in a fixed cell, 5 runs (cell with vacuum): from 10 s (10 atoms, 121 k-points, 4 steps) to 74 s (30 atoms, 33 k-points, 5 steps) on 16 vCPUs (Intel Xeon), summing to 3.5 min.", "r²SCAN single point, 6 runs: from 15 s (10 atoms, 1,024 k-points) to 2.2 min (50 atoms, 48 k-points, cell with vacuum) on 16 vCPUs (Intel Xeon), summing to 7.3 min.", "r²SCAN single point, 2 runs (10 atoms, 256 k-points, cell with vacuum): 31 to 80 s each on 4 vCPUs (Intel Xeon).", "Together these used 3.8 vCPU-hours.", "These runs were for 5 cuts of its faces together."]}}